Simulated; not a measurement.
{"formula": "Co4Ta2O9", "space_group": "P-3c1", "property": "electronic permittivity and Born charges", "method": {"name": "HSE06 perturbation theory, with the ions held, on the structure from r²SCAN+U (U = 2.3 eV on Co), in its magnetic order", "program": "dft", "known_error": "In our tests of HSE06 on 15 magnetic insulators, beside four in which it gave no value or didn't finish, the electronic permittivity was typically 6% from the measured one, and no crystal's mean error was much over 10%, except in two compounds of Eu, whose values were 20 and 51% too high."}, "notes": ["The indices and the reflectance, at normal incidence, hold well below the gap and above the vibrations, and the polarisability is by Clausius and Mossotti's relation. A single permittivity is a mean over directions, and the single index and the reflectance follow from the mean electronic permittivity. The principal indices are listed lowest first, and the birefringence is their spread.", "Tensors have x along a and y in the plane of a and b, and a Born tensor is that of the atom at its site's listed position, with a row for each direction of the field. An element's sites are numbered in the structure's order.", "The structure's stability wasn't tested in HSE06.", "The values leave out spin–orbit coupling.", "The remaining notes are on the crystal's structure and ground state.", "In our tests on oxides, the gap in r²SCAN with a U missed measured ones by 0.5 eV on average, and was about as often too wide as too narrow.", "r²SCAN+U can choose the wrong magnetic order, or give one to a crystal that really has none."], "caution": "The crystal's structure or ground state is in some doubt; see the notes after the results.", "structure": {"cell": {"a": 5.184, "c": 14.118}, "sites": [["Co", "4d", "1/3", "2/3", 0.0159], ["Co", "4d", "1/3", "2/3", 0.3069], ["Ta", "4c", 0, 0, 0.1423], ["O", "6f", 0.2862, 0, 0.25], ["O", "12g", 0.0234, 0.3419, 0.9156]], "relaxed_in": "r²SCAN+U (U = 2.3 eV on Co)", "starting_structure": "a calculated one from the Materials Project"}, "values": {"electronic_permittivity": 4.49, "refractive_index": 2.12, "principal_refractive_indices": [2.069, 2.143, 2.143], "birefringence": 0.075, "reflectance_below_the_gap": 0.129, "electronic_polarisability_Å3_per_formula_unit": 21.1, "electronic_permittivity_tensor": [[4.59, 0, 0], [0, 4.59, 0], [0, 0, 4.28]], "born_charges_e": [{"site": "Co1", "mean": 2.52, "tensor": [[2.45, 0.04, 0], [-0.04, 2.45, 0], [0, 0, 2.67]]}, {"site": "Co2", "mean": 2.22, "tensor": [[2.35, -0.06, 0], [0.06, 2.35, 0], [0, 0, 1.95]]}, {"site": "Ta", "mean": 5.96, "tensor": [[6.16, 0.1, 0], [-0.1, 6.16, 0], [0, 0, 5.57]]}, {"site": "O1", "mean": -2.42, "tensor": [[-2.97, 0, 0], [0, -1.72, 0.42], [0, 0.34, -2.58]]}, {"site": "O2", "mean": -2.36, "tensor": [[-1.86, 0.69, 0.56], [0.61, -3.1, -0.7], [0.65, -0.82, -2.11]]}]}, "ground_state": {"method": "r²SCAN+U", "program": "dft", "energy_above_hull_meV_per_atom": 3, "magnetic_order": "antiferromagnetic", "kind_of_order_is_decided_in_this_method": false}, "notes_on_the_results": {"notes": ["The remaining notes are on the crystal's structure and ground state.", "The magnetic order is undecided, since the lowest states are too close to rank with confidence.", "The gap depends on the order: in r²SCAN+U and on the same k-points, another state, with a net moment of 3.0 μB per formula unit, has a gap that is 0.10 eV narrower."]}, "run_times": {"this_property": ["HSE06 single point (30 atoms, 36 k-points, spin-polarised): 8.3 min on 16 vCPUs (Intel Xeon).", "HSE06 DFPT permittivity and Born charges with their ground state (30 atoms, 36 k-points, further k-points of its own for the field's response, spin-polarised): 16 min on 32 vCPUs (Intel Xeon).", "Together these used 11 vCPU-hours."]}}